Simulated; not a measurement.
{"formula": "CsAuAl2Br8", "space_group": "R-3", "property": "band gap", "method": {"name": "HSE06, without phonons or spin–orbit coupling, but for the values that name the coupling", "program": "dft", "known_error": "In our tests on 150 semiconductors to which it gave 1 to 4 eV, HSE06 missed the measured gap by 0.3 eV on average, and was up to about 1 eV too narrow in ionic ones."}, "notes": ["The change that spin–orbit coupling makes to the gap is from HSE06 made self-consistent with it.", "In our tests on 16 gaps under 4 eV, HSE06 with the coupling was 0.2 eV narrower than measured on average, and it can be 1 eV narrower in an ionic crystal.", "Coordinates of k are in the reciprocal axes of the conventional cell."], "structure": {"cell": {"a": 6.714, "c": 28.776}, "sites": [["Cs", "3a", 0, 0, 0], ["Au", "3b", 0, 0, 0.5], ["Al", "6c", 0, 0, 0.2495], ["Br", "6c", 0, 0, 0.3297], ["Br", "18f", 0.0144, 0.335, 0.7756]], "relaxed_in": "r²SCAN+rVV10", "starting_structure": "a calculated one from the Alexandria database"}, "values": {"band_gap_eV": 3.29, "gap_type": "indirect", "valence_top_at": "zone-boundary point k = (0.5, 0, 0.5)", "conduction_bottom_at": "Γ", "least_direct_gap_eV": 3.46, "least_direct_gap_at": "Γ", "band_gap_with_spin_orbit_eV": 3.17, "least_direct_gap_with_spin_orbit_eV": 3.3}, "ground_state": {"method": "r²SCAN+rVV10", "program": "dft", "energy_above_hull_meV_per_atom": 54, "band_gap_eV": 2.42, "band_gap_with_spin_orbit_eV": 2.27, "magnetic_order": "none"}, "run_times": {"this_property": ["HSE06 single point with band energies, 2 runs (12 atoms): 11 s (16 k-points, bands at 1 k-point) and 12 s (32 k-points, bands at 2 k-points) on 16 vCPUs.", "HSE06+SOC single point with band energies (12 atoms, 16 k-points, bands at 1 k-point): 75 s on 16 vCPUs (Intel Xeon).", "Together these used 26 vCPU-minutes."]}}